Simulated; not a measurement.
{"formula": "Na2Si2O5", "space_group": "Pbcn", "property": "refractive index and optical absorption", "method": {"name": "r²SCAN by independent particles, moved to HSE06's gap, without excitons, local fields, phonons or spin–orbit coupling", "program": "dft", "known_error": "In our tests on 54 crystals with direct gaps over 1.2 eV, it missed the refractive index measured below the gap by 3% on average, while Abbe numbers were about a quarter too high, and absorption near the edge was often only half the measured."}, "notes": ["The onsets share the error of HSE06's gap. In our tests on 19 crystals other than halides to which it gave over 6 eV, HSE06 missed the measured gap, mostly an edge of absorption, by 0.65 eV on average, and was usually too narrow.", "The remaining notes are on the crystal's structure and ground state.", "The gap in r²SCAN is typically 20 to 30% too narrow, by our tests."], "structure": {"cell": {"a": 6.4, "b": 4.878, "c": 15.451}, "sites": [["Na", "8d", 0.0984, 0.2371, 0.0595], ["Si", "8d", 0.1045, 0.2986, 0.8434], ["O", "4c", 0, 0.7608, 0.25], ["O", "8d", 0.0479, 0.2395, 0.5778], ["O", "8d", 0.1767, 0.3774, 0.3481]], "relaxed_in": "r²SCAN", "starting_structure": "a calculated one from the Materials Project"}, "values": {"refractive_index_at_long_wavelengths": 1.49, "electronic_permittivity": 2.22, "refractive_index_at_589_nm": 1.5, "birefringence_at_long_wavelengths": 0.008, "birefringence_at_589_nm": 0.008, "abbe_number": 73, "onset_of_direct_absorption_at_1_per_μm_eV": 6.71, "onset_above_band_gap_eV": 0.38, "onset_of_direct_absorption_at_10_per_μm_eV": 8.11, "direct_absorption_at_589_nm_per_μm": 0, "efficiency_of_an_ideal_solar_cell_0.5_μm_thick_by_direct_absorption_percent": 0.0}, "measured": ["Measured: refractive index 1.5 (orthorhombic, at 589 nm, lower of two listed indices).", "Measured: refractive index 1.51 (orthorhombic, at 589 nm, higher of two listed indices)."], "ground_state": {"method": "r²SCAN", "program": "dft", "energy_above_hull_meV_per_atom": 0, "magnetic_order": "none"}, "notes_on_the_results": {"notes": ["Every transition is moved up by 1.15 eV, which makes the least direct gap 6.45 eV, as in HSE06. The band gap in HSE06 is 6.32 eV, and without phonons nothing is absorbed between the two.", "The transition across r²SCAN's least direct gap, at Γ, is weak: its Kane energy 2|p|²/m is 0.26 eV, as a mean over polarisations (0.00 along a, 0.00 along b and 0.78 along c). That is summed over the 2 transitions within about 0.03 eV of the lowest. The first transition at that point whose mean Kane energy is 1 eV or more lies 1.39 eV higher.", "Some polarisation reaches 1 per μm at 6.58 eV, and at 6.72 eV all of them do, a spread of 0.15 eV. By axis, it is first reached at 6.63 eV along a, 6.72 eV along b and 6.58 eV along c.", "Up to 13 eV, the mean ε₂, smoothed by 0.1 eV, has a peak of 2.1 at 12.1 eV."]}, "run_times": {"this_property": ["HSE06 single point with band energies (36 atoms, 12 k-points, bands at 7 k-points): 27 s on 16 vCPUs (AMD EPYC).", "r²SCAN single point with independent-particle optics (36 atoms, 40 k-points, 20-point k-mesh for the optics, 217 bands, k·p interpolation between the k-points): 1.8 min on 4 vCPUs (AMD EPYC).", "r²SCAN single point with independent-particle optics (36 atoms, 40 k-points, 1 k-point for the optics, 67 empty bands): 38 s on 4 vCPUs (AMD EPYC).", "Together these used 17 vCPU-minutes."]}}